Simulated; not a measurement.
{"formula": "CaNi2GeAs", "space_group": "I4mm", "property": "Bader charges", "method": {"name": "r²SCAN, with Bader's analysis of the density", "program": "our DFT code", "known_error": "In our tests on over 100 crystals, our DFT code's and VASP's mean charges of an element differed by 0.01 e in the median, and by about 0.3 e at most, in perchlorates, where our DFT code's match a calculation with all the electrons."}, "notes": ["A Bader charge is not an oxidation state: in a salt it's usually smaller, and in an alloy it also counts how the atoms share the space.", "Our own script averages the atoms' charges, and gives any maximum of the density on a bond between two like atoms of a non-metal or metalloid to those atoms.", "Electrons between the atoms, as in an electride, count as an atom's unless the density has a maximum there."], "values": {"mean_charges_e": {"Ca": 1.41, "Ni": -0.17, "Ge": -0.32, "As": -0.75}, "mean_basin_volumes_Å3": {"Ca": 13.1, "Ni": 14.0, "Ge": 19.1, "As": 21.3}}, "structure": {"cell": {"a": 4.05, "c": 9.936}, "sites": [["Ca", "2a", 0, 0, 0], ["Ni", "4b", 0, 0.5, 0.2493], ["Ge", "2a", 0, 0, 0.3672], ["As", "2a", 0, 0, 0.6301]], "relaxed_in": "r²SCAN", "starting_structure": "a calculated one from the Open Quantum Materials Database"}, "ground_state": {"method": "r²SCAN", "program": "our DFT code", "energy_above_hull_meV_per_atom": 14, "magnetic_order": "none"}, "run_times": {"this_property": ["Our DFT code, r²SCAN single point with Bader charges (5 atoms, 1,125 k-points): 25 s on 4 vCPUs (AMD EPYC)."]}}